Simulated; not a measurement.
{"series": "Defects on Ga's site in GaN, at a charge of +1, as scatterers of heat", "what_changes": "the guest", "about": "These values are gathered from the members' own records, and the series may have further members that aren't given here. A pair of members is compared in the methods that have both. The methods disagree on it if two put it in opposite orders, each by more than any stated margin, and it's otherwise too close to tell if one is within that margin. Signs are counted likewise. A percentage is null where the mean size is within the margin. Agreement between methods doesn't show that they're right.", "quantities": [{"quantity": "the thermal resistivity that 1e20 defects per cm³ add at 300 K, in m K/kW", "methods_and_checks": ["Each value is from VASP's force constants in that method, our T-matrix for one defect, and phono3py's Boltzmann equation, with our own sum over the three lowest branches. HSE06 and PBEsol take part of their force constants from r²SCAN, so the three aren't independent. Scattering by free carriers is left out, and for dopants that give them the measured added resistivity is typically four times r²SCAN's. For other impurities r²SCAN's is typically off by a factor of 1.6, either way. Both missed our pass mark of 1.5. Defects nearly always lower the conductivity, so the tally of signs says little here."], "members": [{"member": "Na", "r²SCAN": 8.07, "HSE06": 7.96}, {"member": "Si", "r²SCAN": 2.1, "HSE06": 1.92, "PBEsol": 2.12}, {"member": "Ti", "r²SCAN": 1.46, "HSE06": 1.32, "PBEsol": 1.55}, {"member": "Cr", "r²SCAN": 1.18, "HSE06": 1.08, "PBEsol": 1.26}, {"member": "Fe", "r²SCAN": 3.38, "HSE06": 2.44, "PBEsol": 4.71}, {"member": "Ge", "r²SCAN": 0.574, "HSE06": 0.538, "PBEsol": 0.533}, {"member": "Zr", "r²SCAN": 2.45, "HSE06": 2.39, "PBEsol": 2.52}, {"member": "Nb", "r²SCAN": 5.72, "HSE06": 5.42, "PBEsol": 5.36}, {"member": "Mo", "r²SCAN": 2.97, "HSE06": 2.87, "PBEsol": 3.36}, {"member": "Ru", "r²SCAN": 3.02, "HSE06": 2.61, "PBEsol": 3.22}, {"member": "Sn", "r²SCAN": 2.16, "HSE06": 2.05, "PBEsol": 2.19}, {"member": "Sb", "r²SCAN": 10.8, "PBEsol": 8.28}, {"member": "La", "note": "It's rough in every method, for a reason that its own record gives.", "r²SCAN": 10.6, "HSE06": 9.52, "PBEsol": 9.6}, {"member": "Ce", "r²SCAN": 7.32, "HSE06": 6.81, "PBEsol": 7.7}, {"member": "Hf", "r²SCAN": 5.49, "HSE06": 5.34, "PBEsol": 5.65}, {"member": "W", "r²SCAN": 6.59, "HSE06": 6.43, "PBEsol": 7.18}, {"member": "Au", "r²SCAN": 7.55, "HSE06": 7.3, "PBEsol": 7.44}, {"member": "Pb", "r²SCAN": 6.24, "HSE06": 5.99, "PBEsol": 6.29}], "agreement": {"all methods": {"on_each_member's_sign": {"agree": 18, "disagree": 0}, "on_each_pair's_order": {"agree": 146, "disagree": 6}}, "HSE06 against r²SCAN": {"on_each_member's_sign": {"agree": 17, "disagree": 0}, "on_each_pair's_order": {"agree": 133, "disagree": 3}, "mean_difference": -0.287, "mean_absolute_difference_as_percent_of_the_mean_size": 6.4, "mean_absolute_difference_in_changes_between_members_as_percent_of_their_mean_size": 8.7}, "PBEsol against r²SCAN": {"on_each_member's_sign": {"agree": 17, "disagree": 0}, "on_each_pair's_order": {"agree": 132, "disagree": 4}, "mean_difference": -0.0377, "mean_absolute_difference_as_percent_of_the_mean_size": 9.3, "mean_absolute_difference_in_changes_between_members_as_percent_of_their_mean_size": 20.4}}}, {"quantity": "the fall in the conductivity, as a mean over directions, at 300 K with 1e20 defects per cm³, in per cent", "methods_and_checks": ["Each value is from VASP's force constants in that method, our T-matrix for one defect, and phono3py's Boltzmann equation, with our own sum over the three lowest branches. HSE06 and PBEsol take part of their force constants from r²SCAN, so the three aren't independent. Scattering by free carriers is left out, and for dopants that give them the measured added resistivity is typically four times r²SCAN's. For other impurities r²SCAN's is typically off by a factor of 1.6, either way. Both missed our pass mark of 1.5. Defects nearly always lower the conductivity, so the tally of signs says little here."], "members": [{"member": "Na", "r²SCAN": 65.6, "HSE06": 65.1}, {"member": "Si", "r²SCAN": 33.2, "HSE06": 31.0, "PBEsol": 31.8}, {"member": "Ti", "r²SCAN": 25.6, "HSE06": 23.6, "PBEsol": 25.5}, {"member": "Cr", "r²SCAN": 21.7, "HSE06": 20.3, "PBEsol": 21.7}, {"member": "Fe", "r²SCAN": 44.4, "HSE06": 36.4, "PBEsol": 51.0}, {"member": "Ge", "r²SCAN": 11.9, "HSE06": 11.2, "PBEsol": 10.5}, {"member": "Zr", "r²SCAN": 36.6, "HSE06": 36.0, "PBEsol": 35.8}, {"member": "Nb", "r²SCAN": 57.5, "HSE06": 56.0, "PBEsol": 54.2}, {"member": "Mo", "r²SCAN": 41.2, "HSE06": 40.3, "PBEsol": 42.6}, {"member": "Ru", "r²SCAN": 41.7, "HSE06": 38.0, "PBEsol": 41.5}, {"member": "Sn", "r²SCAN": 33.8, "HSE06": 32.4, "PBEsol": 32.6}, {"member": "Sb", "r²SCAN": 71.9, "PBEsol": 64.6}, {"member": "La", "note": "It's rough in every method, for a reason that its own record gives.", "r²SCAN": 71.5, "HSE06": 69.1, "PBEsol": 67.9}, {"member": "Ce", "r²SCAN": 63.4, "HSE06": 61.5, "PBEsol": 63.0}, {"member": "Hf", "r²SCAN": 56.5, "HSE06": 55.6, "PBEsol": 55.5}, {"member": "W", "r²SCAN": 60.9, "HSE06": 60.1, "PBEsol": 61.3}, {"member": "Au", "r²SCAN": 64.1, "HSE06": 63.1, "PBEsol": 62.2}, {"member": "Pb", "r²SCAN": 59.6, "HSE06": 58.4, "PBEsol": 58.2}], "agreement": {"margin": 1.0, "all methods": {"on_each_member's_sign": {"agree": 18, "disagree": 0}, "on_each_pair's_order": {"agree": 143, "disagree": 2, "too_close_to_tell": 7}}, "HSE06 against r²SCAN": {"on_each_member's_sign": {"agree": 17, "disagree": 0}, "on_each_pair's_order": {"agree": 129, "disagree": 2, "too_close_to_tell": 5}, "mean_difference": -1.83, "mean_absolute_difference_as_percent_of_the_mean_size": 3.9, "mean_absolute_difference_in_changes_between_members_as_percent_of_their_mean_size": 7.7}, "PBEsol against r²SCAN": {"on_each_member's_sign": {"agree": 17, "disagree": 0}, "on_each_pair's_order": {"agree": 130, "disagree": 0, "too_close_to_tell": 6}, "mean_difference": -0.918, "mean_absolute_difference_as_percent_of_the_mean_size": 4.1, "mean_absolute_difference_in_changes_between_members_as_percent_of_their_mean_size": 13.2}}}, {"quantity": "the guest's mean stiffness against being moved alone, as a change in per cent from that of the atom that it replaces", "methods_and_checks": ["Each value is from VASP's force constants in that method, our T-matrix for one defect, and phono3py's Boltzmann equation, with our own sum over the three lowest branches. HSE06 and PBEsol take part of their force constants from r²SCAN, so the three aren't independent. Scattering by free carriers is left out, and for dopants that give them the measured added resistivity is typically four times r²SCAN's. For other impurities r²SCAN's is typically off by a factor of 1.6, either way. Both missed our pass mark of 1.5."], "members": [{"member": "Na", "r²SCAN": -68.0, "HSE06": -70.0}, {"member": "Si", "r²SCAN": 55.0, "HSE06": 58.0, "PBEsol": 56.0}, {"member": "Ti", "r²SCAN": 42.0, "HSE06": 45.0, "PBEsol": 44.0}, {"member": "Cr", "r²SCAN": 23.0, "HSE06": 26.0, "PBEsol": 24.0}, {"member": "Fe", "r²SCAN": -1.0, "HSE06": -1.0, "PBEsol": 2.0}, {"member": "Ge", "r²SCAN": 44.0, "HSE06": 48.0, "PBEsol": 44.0}, {"member": "Zr", "r²SCAN": 42.0, "HSE06": 45.0, "PBEsol": 44.0}, {"member": "Nb", "r²SCAN": 16.0, "HSE06": 18.0, "PBEsol": 20.0}, {"member": "Mo", "r²SCAN": 16.0, "HSE06": 18.0, "PBEsol": 17.0}, {"member": "Ru", "r²SCAN": 3.0, "HSE06": 12.0, "PBEsol": 7.0}, {"member": "Sn", "r²SCAN": 35.0, "HSE06": 39.0, "PBEsol": 34.0}, {"member": "Sb", "r²SCAN": 13.0, "PBEsol": 17.0}, {"member": "La", "note": "It's rough in every method, for a reason that its own record gives.", "r²SCAN": -18.0, "HSE06": -17.0, "PBEsol": -12.0}, {"member": "Ce", "r²SCAN": -6.0, "HSE06": 0.0, "PBEsol": -5.0}, {"member": "Hf", "r²SCAN": 58.0, "HSE06": 61.0, "PBEsol": 62.0}, {"member": "W", "r²SCAN": 30.0, "HSE06": 31.0, "PBEsol": 34.0}, {"member": "Au", "r²SCAN": -54.0, "HSE06": -53.0, "PBEsol": -49.0}, {"member": "Pb", "r²SCAN": 16.0, "HSE06": 22.0, "PBEsol": 17.0}], "agreement": {"margin": 2.0, "all methods": {"on_each_member's_sign": {"agree": 16, "disagree": 0, "too_close_to_tell": 2}, "on_each_pair's_order": {"agree": 142, "disagree": 1, "too_close_to_tell": 9}}, "HSE06 against r²SCAN": {"on_each_member's_sign": {"agree": 15, "disagree": 0, "too_close_to_tell": 2}, "on_each_pair's_order": {"agree": 129, "disagree": 0, "too_close_to_tell": 7}, "mean_difference": 2.88, "mean_absolute_difference_as_percent_of_the_mean_size": 10.1, "mean_absolute_difference_in_changes_between_members_as_percent_of_their_mean_size": 7.1}, "PBEsol against r²SCAN": {"on_each_member's_sign": {"agree": 16, "disagree": 0, "too_close_to_tell": 1}, "on_each_pair's_order": {"agree": 127, "disagree": 0, "too_close_to_tell": 9}, "mean_difference": 2.47, "mean_absolute_difference_as_percent_of_the_mean_size": 9.3, "mean_absolute_difference_in_changes_between_members_as_percent_of_their_mean_size": 7.0}}}]}